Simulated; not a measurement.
{"formula": "MgMnSnO4", "space_group": "Imma", "property": "lattice thermal conductivity", "of": {"temperature_K": 600}, "method": {"name": "the phonons' Boltzmann equation with three-phonon, four-phonon and isotope scattering but none by spins, and wave-like tunnelling between branches, on forces from r²SCAN+U", "program": "The DFT code, phono3py 4.13 and FourPhonon 1.3, with our own scripts for the force constants", "known_error": "In our test of r²SCAN near 300 K on 44 crystals that are bonded in three dimensions, it lay typically 13% above single crystals' measured values and 50% above polycrystals', and one in ten was off by a factor of 2. None of those was a metal or a magnet, or held hydrogen."}, "notes": ["The crystal is taken as perfectly ordered, and any mixing of its elements on one kind of site, as in a solid solution, would usually lower the conductivity, and greatly if their masses differ widely.", "The conductivity is a mean over directions, for the perfect lattice as it is at 0 K, whether or not that survives to this temperature.", "The force constants were fitted to the forces in 50 randomly displaced supercells, with Born charges found by perturbation theory with PBEsol+U, on the crystal as relaxed in that, with a U of 3.9 eV on Mn.", "The forces are those of the antiferromagnetic state that was calculated, at 0 K. Heat that the spins carry is left out, and so is their scattering of phonons. That scattering would lower the lattice's part, above all where the spins are disordered. In our test at 300 K, MnF₂, MnO and MnTe, and NiO and Fe₂O₃ with a U, came out at 0.7 to 1.4 times their measured conductivities, but Cr₂O₃ at 3.4 times.", "The strongest bonds set the cubic forces' share, which says little of a loosely held atom.", "The carriers' medians are weighted by the heat that each mode carries, and that of the free path needn't be the product of the other two. These medians follow whichever modes still carry the heat, so more scattering can raise them.", "Branches are counted from the lowest at each wavevector.", "The phonons' mesh has 630 wavevectors, and a listed mode's share of the heat is that of all its equivalent wavevectors together. The modes nearest Γ also stand for the longer waves that the mesh misses, so their shares, and those of the lowest frequencies, depend on the mesh.", "Tunnelling between branches is in the conductivity, and is left out of the shares of the heat and of the medians.", "An element's sites are numbered in the order in which the structure lists them.", "The heat capacity and the diffusivity too are the vibrations' alone.", "Wavevectors q are in the reciprocal axes of the conventional cell.", "The values leave out spin–orbit coupling.", "The remaining notes are on the crystal's structure and ground state.", "In our tests on oxides of divalent Mn or Ni, the gap in r²SCAN with a U was mostly too narrow, by up to 1.8 eV.", "r²SCAN+U can choose the wrong magnetic order, or give one to a crystal that really has none."], "structure": {"cell": {"a": 6.102, "b": 6.289, "c": 8.867}, "sites": [["Mg", "4e", 0, 0.25, 0.6399], ["Mn", "4c", 0.25, 0.25, 0.25], ["Sn", "4a", 0, 0, 0], ["O", "8h", 0, 0.0076, 0.2293], ["O", "8i", 0.2318, 0.25, 0.9987]], "relaxed_in": "r²SCAN+U (U = 1.7 eV on Mn)", "starting_structure": "a calculated one from the Alexandria database"}, "values": {"conductivity_W_per_m_K": 7.9, "conductivity_by_axis_W_per_m_K": {"a": 7.3, "b": 9.1, "c": 7.2}, "isotopically_pure_conductivity_W_per_m_K": 7.9, "conductivity_in_100_nm_grains_W_per_m_K": 4.8, "conductivity_by_axis_within_one_100_nm_grain_W_per_m_K": {"a": 4.4, "b": 5.7, "c": 4.4}, "frequency_below_which_heat_is_carried_in_100_nm_grains_cm-1": {"50%": 82, "90%": 250}, "percent_of_heat_by_the_lowest_three_branches_in_100_nm_grains": 71, "lattice_thermal_diffusivity_mm2_per_s": 2.5, "isochoric_heat_capacity_MJ_per_m3_K": 3.18, "heat_carriers": {"median_free_path_nm": 56, "median_speed_km_per_s": 3.6, "median_lifetime_ps": 15, "percent_of_heat_capacity_that_carries_half_the_heat": 0.46}, "frequency_below_which_heat_is_carried_cm-1": {"50%": 63, "90%": 155}, "percent_of_heat_by_frequency_cm-1": {"0 to 50": 34, "50 to 100": 44, "100 to 150": 12, "150 to 200": 3, "200 to 250": 1, "250 to 300": 1, "over 300": 5}, "percent_of_heat_by_branch": {"1": 26, "2": 35, "3": 21, "4": 3, "5": 2, "6": 3, "7 to 42": 10}, "modes_that_carry_the_most_heat": [{"branch": 2, "at": "q = (1/9, 1/7, 1/5)", "equivalent_wavevectors": 8, "frequency_cm-1": 48, "speed_km_per_s": 3.8, "lifetime_ps": 36, "percent_of_heat": 3.2}, {"branch": 3, "at": "q = (0, 1/7, 0)", "equivalent_wavevectors": 2, "frequency_cm-1": 55, "speed_km_per_s": 7.2, "lifetime_ps": 29, "percent_of_heat": 3.2}, {"branch": 2, "at": "q = (1/9, 0, 0)", "equivalent_wavevectors": 2, "frequency_cm-1": 23, "speed_km_per_s": 3.7, "lifetime_ps": 140, "percent_of_heat": 3.0}, {"branch": 3, "at": "q = (1/9, 1/7, 0)", "equivalent_wavevectors": 4, "frequency_cm-1": 63, "speed_km_per_s": 6.6, "lifetime_ps": 19, "percent_of_heat": 2.8}, {"branch": 3, "at": "q = (1/9, 0, 0)", "equivalent_wavevectors": 2, "frequency_cm-1": 38, "speed_km_per_s": 6.2, "lifetime_ps": 47, "percent_of_heat": 2.8}, {"branch": 1, "at": "q = (1/9, 1/7, 0)", "equivalent_wavevectors": 4, "frequency_cm-1": 37, "speed_km_per_s": 3.9, "lifetime_ps": 54, "percent_of_heat": 2.7}, {"branch": 1, "at": "q = (0, 0, 1/5)", "equivalent_wavevectors": 2, "frequency_cm-1": 28, "speed_km_per_s": 3.7, "lifetime_ps": 91, "percent_of_heat": 2.6}, {"branch": 3, "at": "q = (0, 1/7, 1/5)", "equivalent_wavevectors": 4, "frequency_cm-1": 76, "speed_km_per_s": 6.9, "lifetime_ps": 14, "percent_of_heat": 2.3}], "heat_capacity_weighted_anharmonic_linewidth_percent_of_frequency": 3.1, "cubic_forces_at_classical_thermal_displacements_percent_of_harmonic": 23, "four_phonon_percent_of_heat_carrying_phonons_scattering": 9, "tunnelling_percent_of_conductivity": 7}, "ground_state": {"method": "r²SCAN+U", "program": "dft", "energy_above_hull_meV_per_atom": 56, "magnetic_order": "antiferromagnetic"}, "notes_on_the_results": {"notes": ["The conductivity would be 9% higher without four-phonon scattering, and unchanged in the relaxation-time approximation.", "Our own correction for the longest sound waves, which phono3py's mesh samples poorly, gives 15% of the conductivity.", "The grains' walls are taken to scatter every phonon. The conductivity in grains includes 0.57 W/(m K) of tunnelling, which was calculated again with the walls' scattering added to the modes' widths. The values by axis within one grain include tunnelling.", "Tunnelling isn't calculated again for the mean values without four-phonon scattering and with one isotope of each element, but is held at 0.57 W/(m K).", "By the fitted force constants, the lowest optical mode at Γ is 94 cm⁻¹, with 77% of its kinetic energy on Mn and 17% on Sn; and the lowest mode of the waves that double the cell, at q = (1/2, 0, 1/2), is 77 cm⁻¹, with 59% of its kinetic energy on Sn, 21% on O (11% on O1) and 15% on Mn. A mode can be low because its atoms are heavy, so these shares needn't show which atom is held most loosely.", "A separate calculation of its harmonic spectrum, by frozen waves, found no imaginary mode at its own wavevectors.", "The remaining notes are on the crystal's structure and ground state.", "The crystal lies 56 meV per atom above another structure of this formula, one built by analogy with a form of MgZnSnO₄, in space group Imma too but with its atoms arranged differently."]}, "run_times": {"this_property": ["Drawing of randomly displaced supercells: 3 s on 4 vCPUs (AMD EPYC).", "r²SCAN+U single point, 54 runs (spin-polarised): from 31 s (84 atoms, 2×2×2 k-mesh) to 2.3 min (140 atoms, 12 k-points) on 16 vCPUs, summing to 54 min.", "PBEsol+U single point (28 atoms, 36 k-points, spin-polarised): 15 s on 4 vCPUs (AMD EPYC).", "PBEsol+U single point, 2 runs (28 atoms, spin-polarised): 21 s (120 k-points) and 27 s (192 k-points) on 16 vCPUs (AMD EPYC).", "PBEsol+U relaxation (28 atoms, 72 k-points, spin-polarised, 5 steps): 17 s on 16 vCPUs (AMD EPYC).", "PBEsol+U single point with band energies, 2 runs (28 atoms, 120 k-points, spin-polarised): 16 s (bands at 4 k-points) and 38 s (bands at 102 k-points) on 16 vCPUs (AMD EPYC).", "PBEsol+U DFPT permittivity and Born charges with their ground state (28 atoms, 120 k-points, further k-points of its own for the field's response, spin-polarised): 6.0 min on 16 vCPUs (AMD EPYC).", "phono3py and FourPhonon, phonon Boltzmann transport with three-phonon scattering and randomly sampled four-phonon processes, after a fit of force constants to given forces (14 atoms, 630 three-phonon q-points): 4.5 min on 16 vCPUs (AMD EPYC).", "Together these used 18 vCPU-hours."]}}